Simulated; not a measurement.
{"title": "The residual resistivity of HfN (rock salt) with Ti on sites of Hf, 2.9 for each 100 of all its sites, which is 6% of its Hf sites", "composition, at.%": {"Hf": 47.1, "N": 50.0, "Ti": 2.9}, "the perfect crystal": "HfN (rock salt), Fm-3m (225)", "series": ["The residual resistivity of HfN (rock salt) with Ti on sites of Hf", "The residual resistivity of HfN (rock salt) with defects, about 3 for each 100 of all the crystal's sites", "The residual resistivity of nitrides with Ti on sites of the other element, about 3 for each 100 of all the crystal's sites"], "method": "The Kubo–Greenwood formula, summed by our own script on the levels and velocities of plane-wave PAW DFT in VASP 6.6.1, in r²SCAN, PBEsol and LDA, all on structures that PBEsol relaxed at 520 eV on 2×2×2 k-points. Each method has one self-consistent run on each cell, on 8 other inequivalent k-points, at 400 eV, with a Gaussian smearing of 0.1 eV and the PBE PAW datasets N, Ti_pv and Hf_pv. The runs have no spin, and no moments were tried. A periodic cell conducts perfectly by itself, so each one's conductivity, as a mean over directions, was summed with an added scattering rate η of 0.1 to 0.5 eV (a Lorentzian's half width), and fitted to 1/(ρ + aη) + cη. The result is the cells' mean ρ, and the extrapolation is our own. The atoms are at rest, so it leaves out phonons, as well as grain boundaries, surfaces, spin–orbit coupling and localisation beyond the cell.", "structures found by": "Three supercells of different shapes each had 104 Hf and 104 N sites. In each, 6 random Hf atoms were replaced by Ti. Each cell was shaken and relaxed on the learned potential PET-MAD, and PBEsol then relaxed its atoms and its cell. The disorder is frozen in, and wasn't annealed. We didn't calculate whether the crystal would hold so much, or would hold it in this form, so a real film may instead have other defects, clusters or a second phase.", "our tests": "We compared about 680 of our results with about 3 defects for each 100 sites, in PBEsol, with the dilute limit by another method and program, which they needn't match exactly. In hosts with ample carriers, about 530 defects with no spin gave a median of 0.99 times that limit, with four fifths between 0.78 and 1.22 times, and all between 0.3 and 2.5. Another 70 weak scatterers, whose limit is under 5 µΩ·cm, gave 0.8 to 2.3 times, and 34 that were run with spin 0.2 to 1.9. In semimetals and other hosts with few carriers, 46 gave 0.1 to 3.3 times. That leaves out the cases that we call unresolved and ten whose guests lay in another place, and no larger amount was compared. The functionals share these errors, so their spread is no bound on them.", "lab check": "This method narrowly passed its lab check on crystals. r²SCAN (or PBEsol, for three with moments) was off by a factor of 1.32 on average, where our limit for passing is 1.35, against the measured residual resistivities of 21 crystals with 2 to 26% of vacancies or solutes. It gave 0.6 to 1.3 times the measured value, but 3.5 times for one nitride whose perfect crystal is unstable. It put in the right order all ten pairs that differ only in amount, and whose measured values differ by over 20%. None had interstitials or exchanged atoms, and none was of NiAl, TiN, Ru, Mo, Rh or Ir.", "doubts": ["Some of these results are doubtful; see the notes after them."], "results": {"r²SCAN": {"the residual resistivity, in µΩ·cm": 3.1, "the same from each cell alone, µΩ·cm": [3.6, 3.2, 2.6], "the same from η of 0.2 to 0.6 eV, µΩ·cm": 4.0, "the same for the perfect crystal, which should give zero, µΩ·cm": 0.1, "states at the Fermi level, per eV and atom": 0.29, "the perfect crystal's states there": 0.28}, "PBEsol": {"the residual resistivity, in µΩ·cm": 2.9, "the same from each cell alone, µΩ·cm": [3.2, 3.0, 2.5], "the same from η of 0.2 to 0.6 eV, µΩ·cm": 3.6, "the same for the perfect crystal, which should give zero, µΩ·cm": 0.1, "states at the Fermi level, per eV and atom": 0.31, "the perfect crystal's states there": 0.29}, "LDA": {"the residual resistivity, in µΩ·cm": 2.9, "the same from each cell alone, µΩ·cm": [3.1, 3.0, 2.5], "the same from η of 0.2 to 0.6 eV, µΩ·cm": 3.5, "the same for the perfect crystal, which should give zero, µΩ·cm": 0.1, "states at the Fermi level, per eV and atom": 0.31, "the perfect crystal's states there": 0.29}}, "the methods' range, as % of their mean": 7, "the resistivity over the number of defects for each 100 of all the sites, µΩ·cm": {"r²SCAN": 1.1, "PBEsol": 1.0, "LDA": 1.0}, "each element's rough share of the states at the Fermi level within the atoms' spheres, in r²SCAN, %": {"Hf": 71, "N": 16, "Ti": 13}, "the relaxed cells, in PBEsol": {"density, g/cm³": 13.7, "the perfect crystal's density, g/cm³": 14.1, "swelling over the perfect crystal with as many sites, % by volume (unsure by 0.5 points or more)": -0.8, "the largest principal strain of any cell against the perfect crystal, at equal volumes, % (unsure by up to 2 points)": 0.3, "rms move of the atoms from their sites, Å": 0.02, "shortest and typical distance from an atom of the first element to the nearest of the second, Å": {"Ti–Ti": [3.07, 4.78], "Ti–Hf": [3.09, 3.12], "Ti–N": [2.18, 2.21], "Hf–Hf": [3.11, 3.15], "Hf–N": [2.19, 2.23], "N–N": [3.1, 3.15]}}, "the first cell": {"vectors, Å": [[6.726, -8.961, 6.727], [-11.183, -6.697, 0.003], [4.488, -6.716, -11.209]], "atoms, Å": [["N", -2.21, -17.9, -4.5], ["N", -2.23, -8.95, -8.97], ["N", 6.74, -15.67, -2.23], ["N", 8.98, -13.43, -2.26], ["N", 0.02, -17.89, -2.26], ["N", 2.26, -11.18, -6.71], ["N", 4.49, -8.95, -6.72], ["N", -4.46, -13.43, -6.73], ["N", 0.02, -15.67, -4.46], ["N", 2.26, -13.42, -4.48], ["N", 4.5, -11.19, -4.48], ["N", -4.45, -15.66, -4.49], ["N", 2.25, -15.67, -2.24], ["N", 4.49, -13.43, -2.24], ["N", 6.74, -11.2, -2.25], ["N", -2.2, -15.66, -2.25], ["N", -4.46, -8.95, -6.73], ["N", 4.51, -15.67, 0.0], ["N", 6.74, -13.45, 0.0], ["N", -2.21, -17.91, 0.0], ["N", -2.22, -11.18, -6.72], ["N", 0.01, -8.93, -6.71], ["N", 2.24, -6.71, -6.72], ["N", -6.7, -11.17, -6.72], ["N", -2.22, -13.43, -4.49], ["N", 0.02, -11.19, -4.48], ["N", 2.25, -8.95, -4.46], ["N", 4.48, -6.72, -4.49], ["N", -4.46, -11.18, -4.49], ["N", 0.02, -13.44, -2.24], ["N", 2.26, -11.18, -2.24], ["N", 4.48, -8.96, -2.24], ["N", -4.46, -13.42, -2.24], ["N", 0.02, -15.66, -0.01], ["N", 2.26, -13.42, 0.0], ["N", 4.49, -11.2, 0.0], ["N", -4.45, -15.66, 0.01], ["N", -4.46, -6.7, -4.49], ["N", 4.5, -13.44, 2.24], ["N", 6.73, -11.2, 2.24], ["N", -2.22, -15.66, 2.24], ["N", -2.22, -8.95, -4.49], ["N", 0.01, -6.71, -4.5], ["N", 2.25, -4.49, -4.49], ["N", -6.7, -8.94, -4.49], ["N", -2.21, -11.19, -2.24], ["N", 0.04, -8.95, -2.25], ["N", 2.25, -6.73, -2.25], ["N", -6.7, -11.19, -2.24], ["N", -2.22, -13.42, 0.01], ["N", 0.02, -11.19, 0.0], ["N", 2.25, -8.95, -0.01], ["N", 4.48, -6.72, 0.02], ["N", -4.46, -11.19, 0.02], ["N", 0.01, -13.43, 2.23], ["N", 2.25, -11.19, 2.23], ["N", 4.49, -8.94, 2.24], ["N", -4.46, -13.42, 2.26], ["N", -6.72, -6.7, -2.23], ["N", 2.25, -13.43, 4.49], ["N", 4.49, -11.18, 4.49], ["N", -4.46, -15.63, 4.5], ["N", -4.46, -8.94, -2.24], ["N", -2.22, -6.71, -2.25], ["N", 0.01, -4.48, -2.25], ["N", -8.94, -8.93, -2.23], ["N", -2.22, -8.95, 0.01], ["N", 0.01, -6.71, 0.0], ["N", 2.25, -4.48, 0.01], ["N", -6.71, -8.94, 0.01], ["N", -2.24, -11.19, 2.24], ["N", 0.01, -8.95, 2.24], ["N", 2.26, -6.71, 2.24], ["N", -6.7, -11.17, 2.26], ["N", -2.25, -13.43, 4.5], ["N", 0.0, -11.19, 4.49], ["N", 2.26, -8.94, 4.49], ["N", 4.51, -6.7, 4.49], ["N", 0.0, -17.92, -6.71], ["N", -6.72, -4.47, 0.01], ["N", 6.74, -17.91, -4.47], ["N", 8.98, -15.66, -4.47], ["N", 0.03, -20.13, -4.5], ["N", -4.48, -6.71, 0.01], ["N", -2.23, -4.47, 0.01], ["N", 0.0, -2.23, 0.01], ["N", -8.95, -6.7, 0.02], ["N", -4.48, -8.95, 2.25], ["N", -2.24, -6.71, 2.24], ["N", 0.01, -4.46, 2.24], ["N", -4.45, -15.64, -8.96], ["N", 2.25, -15.67, -6.71], ["N", 4.51, -13.43, -6.72], ["N", 6.76, -11.18, -6.72], ["N", -2.22, -15.69, -6.71], ["N", 2.25, -17.91, -4.48], ["N", 4.49, -15.67, -4.47], ["N", 6.75, -13.43, -4.48], ["N", -2.24, -13.43, -8.97], ["N", 0.01, -11.18, -8.97], ["N", 2.26, -8.95, -8.96], ["N", 4.5, -6.71, -8.98], ["N", -4.46, -11.19, -8.98], ["N", 0.01, -13.44, -6.71], ["Ti", -2.18, -17.93, -6.72], ["Ti", -4.46, -13.41, -8.95], ["Ti", 0.02, -15.66, -2.23], ["Ti", 0.02, -6.71, -6.73], ["Ti", 2.26, -8.95, -2.23], ["Ti", -4.49, -13.39, 4.48], ["Hf", 6.75, -13.41, -6.72], ["Hf", 2.25, -20.15, -4.48], ["Hf", 4.5, -17.91, -4.48], ["Hf", 6.74, -15.66, -4.49], ["Hf", 8.99, -13.42, -4.51], ["Hf", 0.02, -13.42, -8.96], ["Hf", 2.25, -11.19, -8.96], ["Hf", 4.51, -8.93, -8.96], ["Hf", 0.0, -15.68, -6.73], ["Hf", 2.26, -13.43, -6.72], ["Hf", 4.49, -11.19, -6.72], ["Hf", 0.01, -17.91, -4.5], ["Hf", 2.24, -15.67, -4.47], ["Hf", 4.5, -13.43, -4.48], ["Hf", 6.75, -11.19, -4.5], ["Hf", 0.04, -20.16, -2.23], ["Hf", 2.24, -17.88, -2.24], ["Hf", 4.52, -15.67, -2.22], ["Hf", 6.74, -13.45, -2.22], ["Hf", -2.24, -11.2, -8.96], ["Hf", 0.01, -8.93, -8.95], ["Hf", 2.23, -6.71, -8.95], ["Hf", -4.44, -15.65, -6.74], ["Hf", -2.24, -13.42, -6.74], ["Hf", 0.02, -11.2, -6.73], ["Hf", 2.24, -8.93, -6.73], ["Hf", 4.51, -6.72, -6.75], ["Hf", -2.2, -15.67, -4.48], ["Hf", 0.02, -13.45, -4.46], ["Hf", 2.25, -11.17, -4.47], ["Hf", 4.48, -8.95, -4.47], ["Hf", -2.19, -17.88, -2.23], ["Hf", 2.24, -13.46, -2.24], ["Hf", 4.48, -11.18, -2.24], ["Hf", 0.03, -17.89, -0.02], ["Hf", 2.24, -15.67, -0.02], ["Hf", 4.51, -13.45, 0.0], ["Hf", 6.73, -11.19, -0.01], ["Hf", -4.46, -11.2, -6.75], ["Hf", -2.21, -8.93, -6.73], ["Hf", 2.23, -4.5, -6.73], ["Hf", -4.46, -13.42, -4.47], ["Hf", -2.22, -11.19, -4.48], ["Hf", 0.03, -8.93, -4.48], ["Hf", 2.23, -6.73, -4.48], ["Hf", -4.45, -15.66, -2.24], ["Hf", -2.2, -13.44, -2.24], ["Hf", 0.04, -11.17, -2.24], ["Hf", 4.47, -6.74, -2.24], ["Hf", -2.2, -15.66, -0.02], ["Hf", 0.02, -13.44, -0.02], ["Hf", 2.25, -11.17, -0.02], ["Hf", 4.48, -8.96, -0.02], ["Hf", -2.22, -17.9, 2.24], ["Hf", 0.02, -15.66, 2.25], ["Hf", 2.25, -13.43, 2.24], ["Hf", 4.49, -11.19, 2.24], ["Hf", -6.7, -11.18, -4.48], ["Hf", -4.46, -8.94, -4.48], ["Hf", -2.21, -6.71, -4.5], ["Hf", 0.01, -4.49, -4.5], ["Hf", -4.46, -11.18, -2.24], ["Hf", -2.23, -8.95, -2.24], ["Hf", 0.03, -6.73, -2.24], ["Hf", 2.24, -4.47, -2.24], ["Hf", -4.46, -13.42, -0.01], ["Hf", -2.22, -11.19, 0.0], ["Hf", 0.03, -8.95, -0.02], ["Hf", 2.25, -6.73, -0.02], ["Hf", -4.46, -15.64, 2.27], ["Hf", -2.24, -13.42, 2.27], ["Hf", 0.01, -11.19, 2.25], ["Hf", 2.25, -8.95, 2.26], ["Hf", 4.5, -6.7, 2.28], ["Hf", -2.24, -15.65, 4.48], ["Hf", 0.02, -13.43, 4.49], ["Hf", 2.24, -11.19, 4.49], ["Hf", 4.51, -8.94, 4.49], ["Hf", -6.7, -8.94, -2.24], ["Hf", -4.47, -6.71, -2.24], ["Hf", -2.23, -4.47, -2.24], ["Hf", 0.01, -2.24, -2.24], ["Hf", -6.7, -11.18, 0.0], ["Hf", -4.47, -8.95, 0.01], ["Hf", -2.23, -6.71, 0.0], ["Hf", 0.01, -4.47, 0.0], ["Hf", -4.48, -11.2, 2.29], ["Hf", -2.23, -8.95, 2.25], ["Hf", 0.01, -6.71, 2.24], ["Hf", 2.26, -4.48, 2.26], ["Hf", -2.25, -11.2, 4.49], ["Hf", 0.01, -8.95, 4.49], ["Hf", -8.94, -8.92, 0.02], ["Hf", -6.73, -6.7, 0.02], ["Hf", -4.47, -4.47, 0.0], ["Hf", -2.24, -2.23, 0.0], ["Hf", 0.04, -22.35, -4.48], ["Hf", -6.72, -8.94, 2.27]]}, "notes_on_the_results": {"doubts": ["In r²SCAN, PBEsol and LDA a higher range of η moves the value by over 20%."]}, "run_times": ["relaxations with the learned potential PET-MAD, and not DFT, 4 runs (208 atoms): 17 to 23 s each on 4 vCPUs (AMD EPYC, Intel Xeon).", "PBEsol relaxation, in VASP, 4 runs (208 atoms): 1,002 to 3,271 s each on 32 vCPUs (AMD EPYC, Intel Xeon).", "r²SCAN single point with optical matrix elements, in VASP, 6 runs (208 atoms): 1,180 to 5,269 s each on 32 vCPUs (AMD EPYC, Intel Xeon).", "PBEsol single point with optical matrix elements, in VASP, 6 runs (208 atoms): 1,221 to 3,573 s each on 32 vCPUs (AMD EPYC, Intel Xeon).", "LDA single point with optical matrix elements, in VASP, 6 runs (208 atoms): 1,172 to 3,855 s each on 32 vCPUs (AMD EPYC, Intel Xeon)."]}